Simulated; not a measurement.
{"formula": "YSiSe3", "space_group": "P2_1/c", "property": "Bader charges", "method": {"name": "r²SCAN, with Bader's analysis of the density", "program": "our DFT code", "known_error": "In our tests on over 100 crystals, our DFT code's and VASP's mean charges of an element differed by 0.01 e in the median, and by about 0.3 e at most, in perchlorates, where our DFT code's match a calculation with all the electrons."}, "notes": ["A Bader charge is not an oxidation state: in a salt it's usually smaller, and in an alloy it also counts how the atoms share the space.", "Our own script averages the atoms' charges, and gives any maximum of the density on a bond between two like atoms of a non-metal or metalloid to those atoms.", "The remaining notes are on the crystal's structure and ground state.", "The gap in r²SCAN is typically 20 to 30% too narrow, by our tests."], "values": {"mean_charges_e": {"Y": 2.0, "Si": 1.68, "Se": -1.23}, "mean_basin_volumes_Å3": {"Y": 16.0, "Si": 9.8, "Se": 32.3}}, "structure": {"cell": {"a": 6.759, "b": 7.465, "c": 11.584, "beta": 122.96}, "sites": [["Y", "4e", 0.2043, 0.1239, 0.2512], ["Si", "4e", 0.1421, 0.6029, 0.0637], ["Se", "4e", 0.0806, 0.1747, 0.9275], ["Se", "4e", 0.2777, 0.6933, 0.9328], ["Se", "4e", 0.4171, 0.0267, 0.7646]], "relaxed_in": "r²SCAN", "starting_structure": "a calculated one from the Alexandria database"}, "ground_state": {"method": "r²SCAN", "program": "our DFT code", "energy_above_hull_meV_per_atom": 28, "magnetic_order": "none"}, "run_times": {"this_property": ["Our DFT code, r²SCAN single point with Bader charges (20 atoms, 90 k-points): 21 s on 16 vCPUs (AMD EPYC)."]}}